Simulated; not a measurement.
{"formula": "Re2O5(SO4)2", "space_group": "Pba2", "property": "Raman spectrum", "method": {"name": "harmonic modes at Γ, from force constants by displacements in r²SCAN+rVV10, and Born charges and Raman tensors by perturbation theory in r²SCAN, with Placzek's formula for a powder's areas at 532 nm and 300 K, off resonance", "program": "The DFT code, with our own scripts for the modes, their symmetries and their areas", "known_error": "In our tests on 40 insulators, half of 110 measured Raman lines were met within 1.4%, and nine in ten within 7%; the line of largest area was the one that is measured strongest in 8 of 10 crystals (whose spectra we took from memory), and no efficiency was set against a measured one."}, "notes": ["Strongest means of largest area. Widths aren't calculated, and a narrow line may stand taller.", "Only a few kinds of bond are examined in naming a mode's motion, so it may also stretch others.", "Stability away from Γ wasn't calculated.", "The values leave out spin–orbit coupling.", "The remaining notes are on the crystal's structure and ground state.", "The gap in r²SCAN+rVV10 is typically 20 to 30% too narrow, by our tests.", "With spin–orbit coupling a gap in r²SCAN+rVV10 is usually too narrow, so it needn't be nearer the real one than the gap without."], "caution": "Some of these results are doubtful; see the notes after them.", "values": {"lines_allowed_by_symmetry": 99, "strongest_line_cm-1": 1061, "strongest_line_percent_of_area": 13, "strongest_line_efficiency_1e-9_per_cm_per_sr": 200, "total_efficiency_1e-9_per_cm_per_sr": 1500, "lines": [{"frequency_cm-1": 37, "symmetry": "B2", "area_percent_of_strongest": null, "kinetic_energy_and_motion": "Re 49%, O 43%"}, {"frequency_cm-1": 45, "symmetry": "A1", "area_percent_of_strongest": null, "kinetic_energy_and_motion": "O 45%, Re 44%"}, {"frequency_cm-1": 53, "symmetry": "B1", "area_percent_of_strongest": 10, "kinetic_energy_and_motion": "Re 52%, O 39%"}, {"frequency_cm-1": 68, "symmetry": "B1", "area_percent_of_strongest": 9, "kinetic_energy_and_motion": "Re 51%, O 42%"}, {"frequency_cm-1": 73, "symmetry": "A2", "area_percent_of_strongest": "<1", "kinetic_energy_and_motion": "Re 58%, O 38%"}, {"frequency_cm-1": 74, "symmetry": "B2", "area_percent_of_strongest": 7, "kinetic_energy_and_motion": "Re 53%, O 41%"}, {"frequency_cm-1": 96, "symmetry": "A2", "area_percent_of_strongest": "<1", "kinetic_energy_and_motion": "Re 73%, O 24%"}, {"frequency_cm-1": 114, "symmetry": "B2", "area_percent_of_strongest": "<1", "kinetic_energy_and_motion": "O 85%"}, {"frequency_cm-1": 117, "symmetry": "A1", "area_percent_of_strongest": 26, "kinetic_energy_and_motion": "O 65%, Re 31%"}, {"frequency_cm-1": 138, "symmetry": "A2", "area_percent_of_strongest": "<1", "kinetic_energy_and_motion": "O 77%"}, {"frequency_cm-1": 152, "symmetry": "B1", "area_percent_of_strongest": 4, "kinetic_energy_and_motion": "O 75%, Re 23%"}, {"frequency_cm-1": 153, "symmetry": "B2", "area_percent_of_strongest": 5, "kinetic_energy_and_motion": "O 76%, Re 17%"}, {"frequency_cm-1": 160, "symmetry": "A1", "area_percent_of_strongest": 5, "kinetic_energy_and_motion": "O 91%"}, {"frequency_cm-1": 165, "symmetry": "B1", "area_percent_of_strongest": 2, "kinetic_energy_and_motion": "O 63%, Re 29%"}, {"frequency_cm-1": 167, "symmetry": "A2", "area_percent_of_strongest": "<1", "kinetic_energy_and_motion": "O 78%"}, {"frequency_cm-1": 174, "symmetry": "B2", "area_percent_of_strongest": 3, "kinetic_energy_and_motion": "O 58%, Re 37%"}, {"frequency_cm-1": 176, "symmetry": "A1", "area_percent_of_strongest": 3, "kinetic_energy_and_motion": "O 76%"}, {"frequency_cm-1": 177, "symmetry": "B1", "area_percent_of_strongest": 3, "kinetic_energy_and_motion": "O 88%"}, {"frequency_cm-1": 188, "symmetry": "A1", "area_percent_of_strongest": 13, "kinetic_energy_and_motion": "Re 50%, O 41%"}, {"frequency_cm-1": 189, "symmetry": "B1", "area_percent_of_strongest": 2, "kinetic_energy_and_motion": "O 84%"}, {"frequency_cm-1": 198, "symmetry": "A2", "area_percent_of_strongest": 1, "kinetic_energy_and_motion": "O 87%"}, {"frequency_cm-1": 201, "symmetry": "A2", "area_percent_of_strongest": 9, "kinetic_energy_and_motion": "O 50%, Re 49%"}, {"frequency_cm-1": 202, "symmetry": "B2", "area_percent_of_strongest": "<1", "kinetic_energy_and_motion": "O 95%"}, {"frequency_cm-1": 212, "symmetry": "B2", "area_percent_of_strongest": 1, "kinetic_energy_and_motion": "O 72%, Re 17%"}, {"frequency_cm-1": 213, "symmetry": "A2", "area_percent_of_strongest": "<1", "kinetic_energy_and_motion": "O 80%"}, {"frequency_cm-1": 220, "symmetry": "B1", "area_percent_of_strongest": "<1", "kinetic_energy_and_motion": "O 77%, Re 19%"}, {"frequency_cm-1": 223, "symmetry": "A1", "area_percent_of_strongest": 8, "kinetic_energy_and_motion": "O 64%, Re 24%"}, {"frequency_cm-1": 228, "symmetry": "A1", "area_percent_of_strongest": 12, "kinetic_energy_and_motion": "O 95%"}, {"frequency_cm-1": 230, "symmetry": "A2", "area_percent_of_strongest": 1, "kinetic_energy_and_motion": "O 78%"}, {"frequency_cm-1": 232, "symmetry": "B1", "area_percent_of_strongest": "<1", "kinetic_energy_and_motion": "O 78%, S 21%; shifts SO₄ groups"}, {"frequency_cm-1": 236, "symmetry": "A1", "area_percent_of_strongest": 16, "kinetic_energy_and_motion": "O 70%, Re 18%"}, {"frequency_cm-1": 243, "symmetry": "B2", "area_percent_of_strongest": 1, "kinetic_energy_and_motion": "O 77%, S 16%"}, {"frequency_cm-1": 253, "symmetry": "B1", "area_percent_of_strongest": 5, "kinetic_energy_and_motion": "O 78%, Re 20%"}, {"frequency_cm-1": 254, "symmetry": "B2", "area_percent_of_strongest": 8, "kinetic_energy_and_motion": "O 80%, S 18%"}, {"frequency_cm-1": 255, "symmetry": "A2", "area_percent_of_strongest": 2, "kinetic_energy_and_motion": "O 85%"}, {"frequency_cm-1": 260, "symmetry": "A1", "area_percent_of_strongest": 18, "kinetic_energy_and_motion": "O 96%"}, {"frequency_cm-1": 265, "symmetry": "A2", "area_percent_of_strongest": 2, "kinetic_energy_and_motion": "O 88%"}, {"frequency_cm-1": 266, "symmetry": "B1", "area_percent_of_strongest": 6, "kinetic_energy_and_motion": "O 92%"}, {"frequency_cm-1": 267, "symmetry": "B2", "area_percent_of_strongest": 7, "kinetic_energy_and_motion": "O 91%"}, {"frequency_cm-1": 283, "symmetry": "A1", "area_percent_of_strongest": 24, "kinetic_energy_and_motion": "O 94%"}, {"frequency_cm-1": 307, "symmetry": "A2", "area_percent_of_strongest": 22, "kinetic_energy_and_motion": "O 80%"}, {"frequency_cm-1": 323, "symmetry": "B2", "area_percent_of_strongest": 4, "kinetic_energy_and_motion": "O 88%"}, {"frequency_cm-1": 339, "symmetry": "A2", "area_percent_of_strongest": 11, "kinetic_energy_and_motion": "O 81%"}, {"frequency_cm-1": 341, "symmetry": "B1", "area_percent_of_strongest": "<1", "kinetic_energy_and_motion": "O 87%"}, {"frequency_cm-1": 354, "symmetry": "A1", "area_percent_of_strongest": 39, "kinetic_energy_and_motion": "O 76%"}, {"frequency_cm-1": 376, "symmetry": "B1", "area_percent_of_strongest": 2, "kinetic_energy_and_motion": "O 96%"}, {"frequency_cm-1": 380, "symmetry": "B2", "area_percent_of_strongest": 10, "kinetic_energy_and_motion": "O 94%"}, {"frequency_cm-1": 396, "symmetry": "A2", "area_percent_of_strongest": 3, "kinetic_energy_and_motion": "O 92%"}, {"frequency_cm-1": 400, "symmetry": "A1", "area_percent_of_strongest": 11, "kinetic_energy_and_motion": "O 92%"}, {"frequency_cm-1": 401, "symmetry": "B2", "area_percent_of_strongest": 11, "kinetic_energy_and_motion": "O 91%"}, {"frequency_cm-1": 401, "symmetry": "B1", "area_percent_of_strongest": 8, "kinetic_energy_and_motion": "O 94%"}, {"frequency_cm-1": 419, "symmetry": "A1", "area_percent_of_strongest": 12, "kinetic_energy_and_motion": "O 86%"}, {"frequency_cm-1": 426, "symmetry": "A2", "area_percent_of_strongest": "<1", "kinetic_energy_and_motion": "O 84%, Re 15%"}, {"frequency_cm-1": 441, "symmetry": "B2", "area_percent_of_strongest": 2, "kinetic_energy_and_motion": "O 98%; bends SO₄ groups"}, {"frequency_cm-1": 444, "symmetry": "B1", "area_percent_of_strongest": "<1", "kinetic_energy_and_motion": "O 95%; bends SO₄ groups"}, {"frequency_cm-1": 456, "symmetry": "A1", "area_percent_of_strongest": 17, "kinetic_energy_and_motion": "O 94%; bends SO₄ groups"}, {"frequency_cm-1": 461, "symmetry": "B1", "area_percent_of_strongest": 3, "kinetic_energy_and_motion": "O 96%; bends SO₄ groups"}, {"frequency_cm-1": 465, "symmetry": "A2", "area_percent_of_strongest": 3, "kinetic_energy_and_motion": "O 93%; bends SO₄ groups"}, {"frequency_cm-1": 471, "symmetry": "B2", "area_percent_of_strongest": 2, "kinetic_energy_and_motion": "O 94%; bends SO₄ groups"}, {"frequency_cm-1": 479, "symmetry": "A1", "area_percent_of_strongest": 1, "kinetic_energy_and_motion": "O 94%; bends SO₄ groups"}, {"frequency_cm-1": 479, "symmetry": "A2", "area_percent_of_strongest": 3, "kinetic_energy_and_motion": "O 93%; bends SO₄ groups"}, {"frequency_cm-1": 568, "symmetry": "B2", "area_percent_of_strongest": 2, "kinetic_energy_and_motion": "O 81%, S 18%; bends SO₄ groups"}, {"frequency_cm-1": 569, "symmetry": "B1", "area_percent_of_strongest": 2, "kinetic_energy_and_motion": "O 80%, S 19%; bends SO₄ groups"}, {"frequency_cm-1": 573, "symmetry": "A2", "area_percent_of_strongest": 4, "kinetic_energy_and_motion": "O 86%; bends SO₄ groups"}, {"frequency_cm-1": 576, "symmetry": "A1", "area_percent_of_strongest": "<1", "kinetic_energy_and_motion": "O 82%, S 17%; bends SO₄ groups"}, {"frequency_cm-1": 620, "symmetry": "B1", "area_percent_of_strongest": "<1", "kinetic_energy_and_motion": "O 68%, S 31%; bends SO₄ groups"}, {"frequency_cm-1": 622, "symmetry": "A1", "area_percent_of_strongest": "<1", "kinetic_energy_and_motion": "O 75%, S 25%; bends SO₄ groups"}, {"frequency_cm-1": 625, "symmetry": "A2", "area_percent_of_strongest": "<1", "kinetic_energy_and_motion": "O 77%, S 22%; bends SO₄ groups"}, {"frequency_cm-1": 627, "symmetry": "B2", "area_percent_of_strongest": "<1", "kinetic_energy_and_motion": "O 71%, S 28%; bends SO₄ groups"}, {"frequency_cm-1": 643, "symmetry": "B2", "area_percent_of_strongest": 1, "kinetic_energy_and_motion": "O 62%, S 36%; bends SO₄ groups"}, {"frequency_cm-1": 644, "symmetry": "A1", "area_percent_of_strongest": 2, "kinetic_energy_and_motion": "O 59%, S 39%; bends SO₄ groups"}, {"frequency_cm-1": 645, "symmetry": "B1", "area_percent_of_strongest": "<1", "kinetic_energy_and_motion": "O 62%, S 36%; bends SO₄ groups"}, {"frequency_cm-1": 658, "symmetry": "A2", "area_percent_of_strongest": "<1", "kinetic_energy_and_motion": "O 62%, S 36%; bends SO₄ groups"}, {"frequency_cm-1": 756, "symmetry": "B2", "area_percent_of_strongest": 9, "kinetic_energy_and_motion": "O 88%; stretches Re–O"}, {"frequency_cm-1": 766, "symmetry": "B1", "area_percent_of_strongest": 7, "kinetic_energy_and_motion": "O 92%; stretches Re–O"}, {"frequency_cm-1": 835, "symmetry": "A1", "area_percent_of_strongest": 26, "kinetic_energy_and_motion": "O 75%, S 24%; stretches S–O antisymmetrically"}, {"frequency_cm-1": 891, "symmetry": "B2", "area_percent_of_strongest": 2, "kinetic_energy_and_motion": "O 85%; stretches Re–O"}, {"frequency_cm-1": 902, "symmetry": "B1", "area_percent_of_strongest": 1, "kinetic_energy_and_motion": "O 86%; stretches S–O antisymmetrically"}, {"frequency_cm-1": 919, "symmetry": "A2", "area_percent_of_strongest": 12, "kinetic_energy_and_motion": "O 84%; stretches S–O"}, {"frequency_cm-1": 1000, "symmetry": "A1", "area_percent_of_strongest": 33, "kinetic_energy_and_motion": "O 86%; stretches Re–O"}, {"frequency_cm-1": 1004, "symmetry": "A2", "area_percent_of_strongest": "<1", "kinetic_energy_and_motion": "O 84%; stretches Re–O"}, {"frequency_cm-1": 1011, "symmetry": "B2", "area_percent_of_strongest": 21, "kinetic_energy_and_motion": "O 90%; stretches Re–O"}, {"frequency_cm-1": 1017, "symmetry": "A1", "area_percent_of_strongest": 44, "kinetic_energy_and_motion": "O 92%; stretches S–O"}, {"frequency_cm-1": 1022, "symmetry": "B1", "area_percent_of_strongest": 17, "kinetic_energy_and_motion": "O 90%; stretches Re–O"}, {"frequency_cm-1": 1025, "symmetry": "B2", "area_percent_of_strongest": 1, "kinetic_energy_and_motion": "O 89%; stretches Re–O"}, {"frequency_cm-1": 1027, "symmetry": "A2", "area_percent_of_strongest": "<1", "kinetic_energy_and_motion": "O 90%; stretches Re–O"}, {"frequency_cm-1": 1031, "symmetry": "B1", "area_percent_of_strongest": 2, "kinetic_energy_and_motion": "O 89%; stretches Re–O"}, {"frequency_cm-1": 1035, "symmetry": "B1", "area_percent_of_strongest": 4, "kinetic_energy_and_motion": "O 88%; stretches Re–O"}, {"frequency_cm-1": 1044, "symmetry": "B2", "area_percent_of_strongest": 1, "kinetic_energy_and_motion": "O 92%; stretches Re–O"}, {"frequency_cm-1": 1061, "symmetry": "A1", "area_percent_of_strongest": 100, "kinetic_energy_and_motion": "O 91%; stretches Re–O"}, {"frequency_cm-1": 1071, "symmetry": "A1", "area_percent_of_strongest": 20, "kinetic_energy_and_motion": "O 70%, S 27%; stretches S–O antisymmetrically"}, {"frequency_cm-1": 1085, "symmetry": "A2", "area_percent_of_strongest": 19, "kinetic_energy_and_motion": "O 81%, S 15%"}, {"frequency_cm-1": 1090, "symmetry": "A2", "area_percent_of_strongest": 7, "kinetic_energy_and_motion": "O 70%, S 28%; stretches S–O antisymmetrically"}, {"frequency_cm-1": 1128, "symmetry": "B1", "area_percent_of_strongest": "<1", "kinetic_energy_and_motion": "O 70%, S 29%; stretches S–O antisymmetrically"}, {"frequency_cm-1": 1144, "symmetry": "B2", "area_percent_of_strongest": 2, "kinetic_energy_and_motion": "O 66%, S 33%; stretches S–O antisymmetrically"}, {"frequency_cm-1": 1361, "symmetry": "B1", "area_percent_of_strongest": 5, "kinetic_energy_and_motion": "O 59%, S 41%; stretches S–O antisymmetrically"}, {"frequency_cm-1": 1363, "symmetry": "B2", "area_percent_of_strongest": 10, "kinetic_energy_and_motion": "O 59%, S 41%; stretches S–O antisymmetrically"}, {"frequency_cm-1": 1364, "symmetry": "A2", "area_percent_of_strongest": "<1", "kinetic_energy_and_motion": "O 59%, S 41%; stretches S–O antisymmetrically"}, {"frequency_cm-1": 1365, "symmetry": "A1", "area_percent_of_strongest": 35, "kinetic_energy_and_motion": "O 59%, S 41%; stretches S–O antisymmetrically"}], "optical_modes_by_where_symmetry_allows_them": {"Raman": "25A2", "Raman and infrared": "24A1 + 25B1 + 25B2"}, "mean_electronic_permittivity": 3.21}, "structure": {"cell": {"a": 8.336, "b": 9.63, "c": 5.871}, "sites": [["Re", "4c", 0.1794, 0.1073, 0], ["S", "4c", 0.1358, 0.8244, 0.3337], ["O", "2a", 0, 0, 0.9217], ["O", "4c", 0.0375, 0.1463, 0.3068], ["O", "4c", 0.1101, 0.258, 0.8959], ["O", "4c", 0.159, 0.6868, 0.1973], ["O", "4c", 0.1808, 0.8062, 0.5639], ["O", "4c", 0.1929, 0.5506, 0.7995], ["O", "4c", 0.2328, 0.9294, 0.2096]], "relaxed_in": "r²SCAN+rVV10", "starting_structure": "a measured one from the Crystallography Open Database"}, "ground_state": {"method": "r²SCAN+rVV10", "program": "dft", "energy_above_hull_meV_per_atom": 0, "magnetic_order": "none"}, "notes_on_the_results": {"notes": ["Its lines under 50 cm⁻¹ aren't counted among the strongest, in the shares or in the efficiencies. They lie close to the laser's own line, and their areas go nearly as the inverse square of an unsure frequency. As calculated, and in percent of the strongest line above 50 cm⁻¹, those areas are 2 at 37 and 14 at 45 cm⁻¹.", "In the vibration at 1061 cm⁻¹, with the largest move of an atom taken as 0.1 Å, the first-order changes of length include 0.00 to +0.09 Å for S–O (1.41 to 1.56 Å long, and changing most at 1.49) and −0.11 to 0.00 Å for Re–O (1.68 to 1.93 Å long, and changing most at 1.68).", "For the three strongest lines above 50 cm⁻¹, the sites with at least 15% of the kinetic energy are: O3 (45%), O7 (21%) and O6 (18%) in the A1 line at 1061 cm⁻¹; O6 (28%), O2 (28%) and O7 (20%) in the A1 line at 1017 cm⁻¹; O2 (52%) in the A1 line at 354 cm⁻¹. An element's sites are numbered in the structure's order.", "With a least direct gap of only 2.87 eV in r²SCAN+rVV10, the Raman strengths are rough, and in our test a gap of 1.2 eV gave ZnO the wrong strongest line. They grow fast as a gap narrows, so any error in the gap shows in them, and a laser of 2.33 eV that is near the real gap, or above it, gives other strengths, by resonance.", "Polar modes are given at their transverse frequencies, with only the Raman area that is scattered within about 15 cm⁻¹ of those. Their longitudinal and oblique waves scatter at other frequencies, up to 1405 cm⁻¹, and are left out of the lines, the total and the shares."]}, "run_times": {"this_property": ["r²SCAN+rVV10 finite-difference Γ-point phonons with their ground state (34 atoms, 36 k-points): 3.6 min on 16 vCPUs (AMD EPYC).", "r²SCAN DFPT permittivity and Born charges with their ground state (34 atoms, 36 k-points, further k-points of its own for the field's response): 39 s on 16 vCPUs (Intel Xeon).", "r²SCAN DFPT Raman tensors and χ⁽²⁾ with their ground state (34 atoms, 36 k-points, further k-points of its own for the field's response): 3.7 min on 16 vCPUs (Intel Xeon).", "Together these used 2.1 vCPU-hours."]}}